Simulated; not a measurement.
{"formula": "RbCuSb2Cl8", "space_group": "P-1", "property": "orbital make-up of the electronic states", "method": {"name": "r²SCAN+rVV10, with Löwdin's projections of the states", "program": "our DFT code", "known_error": "In our tests on 61 crystals, our DFT code and VASP agreed within 0.05 eV on a centre and 1 point on a share nine times in ten, but another choice of orbitals often changes a share by 10 to 60% of itself, and typically moves a centre by 0.1 eV, or by 0.3 for an early metal's d and 0.7 for a metal's p."}, "notes": ["Our DFT code projects the states on free atoms' orbitals, made orthogonal by Löwdin's method, and our own script averages over energy, so counts and shares are approximate.", "A shell's centre is the mean energy of the middle 80% of its filled states, over all its element's atoms, and its marks are the means around their 10% and 90% points. Its count includes its share of the bonds, so a formally empty shell has one too.", "Energies are from the valence-band top, and states are counted down to −12 eV, or −17 for Rb 4p, Sb 5s, Sb 5p and Cl 3p. A shell may have gaps between its marks, so its centre is a mean and needn't be a level. Weight in a distant band can pull a mark far out, and the centre too.", "The shares of the highest filled and the lowest empty state are means over any states that are degenerate with them. Those within 0.3 eV can differ, since a flatter band nearby can outweigh that state.", "The rest of the states lies in shells that aren't named, such as most elements' outer s, or in no orbital, as between the atoms. Most metals' empty p shells aren't projected on, so their neighbours' counts and shares take in part of that weight.", "These states are calculated without spin–orbit coupling, which would split Rb 4p and Sb 5p.", "The remaining notes are on the crystal's structure and ground state.", "r²SCAN binds monovalent Cu in halides too weakly against divalent Cu and the metal, by 0.3 to 0.5 eV for each Cu atom in our tests against measurement. So it makes the real CuCl, CuBr and CuI unstable, and halides with less Cu too stable.", "r²SCAN+rVV10 puts Cu's and Ag's filled d levels too high, so such a compound's gap is typically 1 to 2 eV too narrow, and can close.", "With spin–orbit coupling a gap in r²SCAN+rVV10 is usually too narrow, so it needn't be nearer the real one than the gap without."], "values": {"filled_shells": {"Rb 4p": {"electrons_per_atom": 6.0, "centre_eV": -10.3, "lower_mark_eV": -10.4, "upper_mark_eV": -10.2}, "Cu 3d": {"electrons_per_atom": 9.8, "centre_eV": -0.37, "lower_mark_eV": -2.1, "upper_mark_eV": -0.1}, "Sb 5s": {"electrons_per_atom": 1.9, "centre_eV": -8.46, "lower_mark_eV": -14.2, "upper_mark_eV": -2.0}, "Sb 5p": {"electrons_per_atom": 2.0, "centre_eV": null, "lower_mark_eV": null, "upper_mark_eV": -2.7}, "Cl 3p": {"electrons_per_atom": 5.5, "centre_eV": -3.44, "lower_mark_eV": -5.4, "upper_mark_eV": -2.2}}, "shares_within_0.3_eV_of_the_valence_band_top_percent": {"Cu 3d": 77, "Cl 3p": 16, "Sb 5p": 1, "the rest": 6}, "shares_within_0.3_eV_of_the_conduction_band_bottom_percent": {"Sb 5p": 63, "Cl 3p": 22, "Sb 5s": 2, "the rest": 13}, "shares_of_the_highest_filled_state_percent": {"Cu 3d": 71, "Cl 3p": 14, "the rest": 14}, "shares_of_the_lowest_empty_state_percent": {"Sb 5p": 62, "Cl 3p": 20, "Sb 5s": 2, "Cu 3d": 1, "the rest": 15}}, "structure": {"cell": {"a": 6.879, "b": 7.615, "c": 7.826, "alpha": 101.02, "beta": 106.12, "gamma": 110.23}, "sites": [["Rb", "1a", 0, 0, 0], ["Cu", "1f", 0.5, 0, 0.5], ["Sb", "2i", 0.2807, 0.521, 0.729], ["Cl", "2i", -0.0254, 0.3271, 0.8053], ["Cl", "2i", 0.0952, 0.7347, 0.6685], ["Cl", "2i", 0.412, 0.2183, 0.4138], ["Cl", "2i", 0.5017, 0.7458, 0.0489]], "relaxed_in": "r²SCAN+rVV10", "starting_structure": "a calculated one from the Alexandria database"}, "ground_state": {"method": "r²SCAN+rVV10", "program": "our DFT code", "energy_above_hull_meV_per_atom": 42, "magnetic_order": "none"}, "notes_on_the_results": {"notes": ["Part of Sb 5p lies far down, among the s bands, which pull its lower mark down to −15.9 eV, and can pull its centre too, which comes out at −5.98 eV, so neither is given as a value.", "The highest energy at which Rb 4p holds most of the states is −10.23 eV, and the next band begins 0.45 eV above that."]}, "run_times": {"this_property": ["Our DFT code, r²SCAN+rVV10 single point with density of states (12 atoms, 80 k-points, 640-point k-mesh for the density of states): 72 s on 16 vCPUs (Intel Xeon)."]}}